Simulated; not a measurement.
{"formula": "C6H10N20O6", "space_group": "P-1", "property": "refractive index and optical absorption", "method": {"name": "r²SCAN+rVV10 by independent particles, moved to HSE06's gap, without excitons, local fields, phonons or spin–orbit coupling", "program": "dft", "known_error": "In our tests on three crystals of molecules or rare-gas atoms the refractive index was 6 to 9% too high, partly because their relaxed cells are denser than the measured ones."}, "notes": ["Local fields, which are strong in a molecule or a molecular ion, would lower the index most along its bonds, and can halve the birefringence, though they hardly changed a carbonate's.", "The onsets rest on HSE06's gap, which is too narrow in such crystals, and leave out excitons, which lower a real edge and so take back much of that error, or reverse it. In our two tests, that gap lay 0.3 and 0.4 eV above the measured edge of absorption.", "Coordinates of k are in the reciprocal axes of the conventional cell."], "caution": "The crystal's structure or ground state is in some doubt; see the notes after the results.", "values": {"refractive_index_at_long_wavelengths": 1.85, "electronic_permittivity": 3.42, "refractive_index_at_589_nm": 1.95, "refractive_index_at_589_nm_by_polarisation": {"at 31° from c": 1.6, "at 38° from a": 1.86, "at 30° from b": 2.32}, "birefringence_at_long_wavelengths": 0.551, "birefringence_at_589_nm": 0.718, "abbe_number": null, "onset_of_direct_absorption_at_1_per_μm_eV": 2.95, "onset_above_band_gap_eV": 0.24, "onset_of_direct_absorption_at_10_per_μm_eV": 3.25, "direct_absorption_at_589_nm_per_μm": 0, "efficiency_of_an_ideal_solar_cell_0.5_μm_thick_by_direct_absorption_percent": 4.6}, "structure": {"cell": {"a": 6.608, "b": 8.267, "c": 8.414, "alpha": 86.25, "beta": 70.73, "gamma": 67.4}, "sites": [["C", "2i", 0.0372, 0.4145, 0.4604], ["C", "2i", 0.224, 0.6025, 0.0116], ["C", "2i", 0.2664, 0.1498, 0.3425], ["H", "2i", 0.0166, 0.8972, 0.6818], ["H", "2i", 0.4124, 0.3399, 0.562], ["H", "2i", 0.3939, 0.001, 0.7086], ["H", "2i", 0.4468, 0.9038, 0.2275], ["H", "2i", 0.4831, 0.6205, 0.6382], ["O", "2i", 0.0901, 0.0702, 0.7008], ["O", "2i", 0.2272, 0.3269, 0.0239], ["O", "2i", 0.4474, 0.3923, 0.795], ["N", "2i", 0.0481, 0.1879, 0.3492], ["N", "2i", 0.0497, 0.8201, 0.1752], ["N", "2i", 0.0601, 0.6591, 0.1625], ["N", "2i", 0.0969, 0.6484, 0.576], ["N", "2i", 0.202, 0.8602, 0.041], ["N", "2i", 0.264, 0.2943, 0.4122], ["N", "2i", 0.3026, 0.43, 0.9393], ["N", "2i", 0.3114, 0.719, 0.9366], ["N", "2i", 0.4522, 0.006, 0.283], ["N", "2i", 0.4594, 0.2957, 0.44]], "relaxed_in": "r²SCAN+rVV10", "starting_structure": "a measured one from the Crystallography Open Database"}, "ground_state": {"method": "r²SCAN+rVV10", "program": "dft", "energy_above_hull_meV_per_atom": 489, "magnetic_order": "none"}, "notes_on_the_results": {"notes": ["Every transition is moved up by 0.92 eV, which makes the least direct gap 2.73 eV, as in HSE06. The band gap in HSE06 is 2.71 eV, and without phonons nothing is absorbed between the two.", "The transition across r²SCAN+rVV10's least direct gap, at the zone-boundary point k = (0.5, 0, 0), is forbidden or nearly so: its Kane energy 2|p|²/m is under 0.01 eV. The first transition at that point whose mean Kane energy is 1 eV or more lies 2.87 eV higher.", "Some polarisation reaches 1 per μm at 2.93 eV, and at 3.38 eV all of them do, a spread of 0.44 eV. The first polarisation lies at 9° from b and the last at 21° from c, 74° apart. In between, the strongest absorption falls back to 0.03 per μm, at 3.08 eV.", "Up to 10 eV, the mean ε₂, smoothed by 0.1 eV, has 6 peaks, of which the lowest in energy and the most prominent are 5.4 at 3.4 eV, 3.3 at 4.5 eV, 3.4 at 5.7 eV and 2.8 at 6.6 eV.", "The mean index rises by 0.1114 from 656 to 486 nm, for an Abbe number of 8.5, which doesn't count, since the crystal absorbs at or near those wavelengths.", "Sunlight (AM1.5G) offers 3.9 mA/cm² above the band gap of 2.71 eV, of which a film 500 nm thick on a mirror, with no reflection at its front, absorbs 2.1. With only the radiative loss of a perfect absorber with that gap, a film's efficiency would be 4.6%.", "The remaining notes are on the crystal's structure and ground state.", "In our tests on crystals of molecules, so narrow a gap in r²SCAN+rVV10 was typically 25 to 40% narrower than HSE06's, which may itself be too narrow."]}, "run_times": {"this_property": ["HSE06 single point with band energies (42 atoms, 36 k-points, bands at 6 k-points): 26 s on 32 vCPUs (AMD EPYC).", "r²SCAN+rVV10 single point with independent-particle optics (42 atoms, 60 k-points, 184 bands, k·p interpolation between the k-points): 33 s on 16 vCPUs (AMD EPYC).", "r²SCAN+rVV10 single point with independent-particle optics (42 atoms, 60 k-points, 1 k-point for the optics, 55 empty bands): 23 s on 16 vCPUs (AMD EPYC).", "Together these used 29 vCPU-minutes."]}}